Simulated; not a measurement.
{"material": "amorphous Be₀.₆Hf₀.₄O₁.₄ on GaN", "family": "amorphous insulators on GaN and silicon carbide", "design": {"channel": "GaN", "host": "Be", "guest": "Hf", "share": 0.4, "nitrogen": 0}, "what": "one periodic stack of amorphous Be₀.₆Hf₀.₄O₁.₄ and GaN(0001), with two interfaces", "formula": "Be32Ga120Hf21H18N120O83", "method": "Quenched from the melt with the learned potential PET-MAD, and partly relaxed in r²SCAN with the channel's inner planes held. The barriers use this stack's line-up, HSE06 edges for the channel, and dielectric-dependent PBE0 edges for the vibrating glass. The channel is two mirrored halves, whose backs are capped with hydrogen and face each other across a gap.", "check_against_measurements": {"summary": "Barriers for holes were compared with 18 photoemission values from three groups, mostly of simple oxides on GaN. A change of insulator within one group's values was 0.63 eV off, against 1.03 eV for predicting no change, but among the metal oxides alone it was hardly better than predicting no change. Barriers for electrons failed the same check (1.6 eV off, no better than no change), and oxynitrides, the interface's own dipole and the other properties are unchecked.", "properties": {"barrier for holes": {"bar": "missed, with an error in a change of 0.63 eV, where 0.5 was allowed and predicting no change gives 1.03", "least_change_taken_as_resolved": "0.65 eV"}}, "failed": {"barrier for electrons": "an error in a change of 1.63 eV, against a bar of 0.50 and 1.60 for predicting no change"}}, "known_limit": "Against 12 measured cases on GaN and SiC, ten of this method's conduction edges were within about 0.8 eV, as often high as low. MgO's was about 3 eV too low, and that of an oxide of Al and Ti 1.5 eV too high. So a change in the barrier for electrons between insulators was no better than predicting none.", "caveats": ["By our own rule, a cell is partly crystallised if its cations' strongest Bragg peak is over half a perfect crystal's. Glassy ones have 0.15 to 0.4 of it, and some lie between.", "The hybrid's gaps of these glasses can miss those of real films by about 2 eV either way. Silica's is 9.9 eV against a measured 8.9 (Afanas'ev and Stesmans, 2000), and MgO's barriers on GaN are 2.3 eV for holes and 0.1 for electrons, against a measured 1.2 and 2.8 (Supardan and colleagues, 2019)."], "quench_ps": 13.8, "partly_crystallised": false, "strongest_bragg_peak_of_the_cations": 0.2, "barriers_ev": {"electrons": 2.779, "holes": 1.02}, "r2scan_gap_at_one_k_point_ev": 2.061, "largest_force_left_ev_angstrom": 0.08, "structure_from_learned_potential": {"lattice_angstrom": [[9.567, 5.524, 0.0], [-9.567, 5.524, 0.0], [0.0, 0.0, 45.264]], "sites_fractional": [["Ga", 0.0019, 0.5017, 0.6179], ["Ga", 0.1768, 0.8368, 0.6235], ["Ga", 0.0037, 0.0028, 0.6209], ["Ga", 0.1671, 0.3385, 0.6187], ["Ga", 0.3422, 0.673, 0.6199], ["Ga", 0.3325, 0.1648, 0.6223], ["Ga", 0.5021, 0.496, 0.6216], ["Ga", 0.6683, 0.8269, 0.6201], ["Ga", 0.5036, 0.001, 0.6187], ["Ga", 0.664, 0.3274, 0.6187], ["Ga", 0.8359, 0.6619, 0.6204], ["Ga", 0.8321, 0.1672, 0.6181], ["N", 0.1728, 0.6705, 0.6064], ["N", 0.3349, 0.0018, 0.6063], ["N", 0.1685, 0.1703, 0.6063], ["N", 0.3388, 0.5035, 0.6067], ["N", 0.5074, 0.8355, 0.6049], ["N", 0.4966, 0.3293, 0.606], ["N", 0.6693, 0.6607, 0.6056], ["N", 0.834, 0.9977, 0.6067], ["N", 0.6663, 0.1655, 0.6036], ["N", 0.8326, 0.4966, 0.6055], ["N", 0.0055, 0.8332, 0.6084], ["N", 0.0004, 0.3342, 0.6047], ["Ga", 0.1684, 0.6685, 0.563], ["Ga", 0.3331, 0.0005, 0.5631], ["Ga", 0.1674, 0.1671, 0.563], ["Ga", 0.3349, 0.5009, 0.563], ["Ga", 0.5013, 0.8338, 0.5623], ["Ga", 0.4988, 0.3325, 0.563], ["Ga", 0.6667, 0.6653, 0.5627], ["Ga", 0.8333, 0.9992, 0.563], ["Ga", 0.6662, 0.1665, 0.5616], ["Ga", 0.8327, 0.4995, 0.5623], ["Ga", 0.0015, 0.8334, 0.5638], ["Ga", 0.0001, 0.3333, 0.5619], ["N", 0.0, 0.5, 0.5483], ["N", 0.1667, 0.8333, 0.5483], ["N", 0.0, 0.0, 0.5483], ["N", 0.1667, 0.3333, 0.5483], ["N", 0.3333, 0.6667, 0.5483], ["N", 0.3333, 0.1667, 0.5483], ["N", 0.5, 0.5, 0.5483], ["N", 0.6667, 0.8333, 0.5483], ["N", 0.5, 0.0, 0.5483], ["N", 0.6667, 0.3333, 0.5483], ["N", 0.8333, 0.6667, 0.5483], ["N", 0.8333, 0.1667, 0.5483], ["Ga", 0.0, 0.5, 0.5051], ["Ga", 0.1667, 0.8333, 0.5051], ["Ga", 0.0, 0.0, 0.5051], ["Ga", 0.1667, 0.3333, 0.5051], ["Ga", 0.3333, 0.6667, 0.5051], ["Ga", 0.3333, 0.1667, 0.5051], ["Ga", 0.5, 0.5, 0.5051], ["Ga", 0.6667, 0.8333, 0.5051], ["Ga", 0.5, 0.0, 0.5051], ["Ga", 0.6667, 0.3333, 0.5051], ["Ga", 0.8333, 0.6667, 0.5051], ["Ga", 0.8333, 0.1667, 0.5051], ["N", 0.1667, 0.6667, 0.491], ["N", 0.3333, 1.0, 0.491], ["N", 0.1667, 0.1667, 0.491], ["N", 0.3333, 0.5, 0.491], ["N", 0.5, 0.8333, 0.491], ["N", 0.5, 0.3333, 0.491], ["N", 0.6667, 0.6667, 0.491], ["N", 0.8333, 1.0, 0.491], ["N", 0.6667, 0.1667, 0.491], ["N", 0.8333, 0.5, 0.491], ["N", 0.0, 0.8333, 0.491], ["N", 1.0, 0.3333, 0.491], ["Ga", 0.1667, 0.6667, 0.4477], ["Ga", 0.3333, 1.0, 0.4477], ["Ga", 0.1667, 0.1667, 0.4477], ["Ga", 0.3333, 0.5, 0.4477], ["Ga", 0.5, 0.8333, 0.4477], ["Ga", 0.5, 0.3333, 0.4477], ["Ga", 0.6667, 0.6667, 0.4477], ["Ga", 0.8333, 1.0, 0.4477], ["Ga", 0.6667, 0.1667, 0.4477], ["Ga", 0.8333, 0.5, 0.4477], ["Ga", 0.0, 0.8333, 0.4477], ["Ga", 1.0, 0.3333, 0.4477], ["N", 0.0, 0.5, 0.4336], ["N", 0.1667, 0.8333, 0.4336], ["N", 0.0, 0.0, 0.4336], ["N", 0.1667, 0.3333, 0.4336], ["N", 0.3333, 0.6667, 0.4336], ["N", 0.3333, 0.1667, 0.4336], ["N", 0.5, 0.5, 0.4336], ["N", 0.6667, 0.8333, 0.4336], ["N", 0.5, 0.0, 0.4336], ["N", 0.6667, 0.3333, 0.4336], ["N", 0.8333, 0.6667, 0.4336], ["N", 0.8333, 0.1667, 0.4336], ["Ga", 0.0, 0.5, 0.3904], ["Ga", 0.1667, 0.8333, 0.3904], ["Ga", 0.0, 0.0, 0.3904], ["Ga", 0.1667, 0.3333, 0.3904], ["Ga", 0.3333, 0.6667, 0.3904], ["Ga", 0.3333, 0.1667, 0.3904], ["Ga", 0.5, 0.5, 0.3904], ["Ga", 0.6667, 0.8333, 0.3904], ["Ga", 0.5, 0.0, 0.3904], ["Ga", 0.6667, 0.3333, 0.3904], ["Ga", 0.8333, 0.6667, 0.3904], ["Ga", 0.8333, 0.1667, 0.3904], ["N", 0.1667, 0.6667, 0.3762], ["N", 0.3333, 1.0, 0.3762], ["N", 0.1667, 0.1667, 0.3762], ["N", 0.3333, 0.5, 0.3762], ["N", 0.5, 0.8333, 0.3762], ["N", 0.5, 0.3333, 0.3762], ["N", 0.6667, 0.6667, 0.3762], ["N", 0.8333, 1.0, 0.3762], ["N", 0.6667, 0.1667, 0.3762], ["N", 0.8333, 0.5, 0.3762], ["N", 0.0, 0.8333, 0.3762], ["N", 1.0, 0.3333, 0.3762], ["H", 0.3333, 1.0, 0.3537], ["H", 0.1667, 0.1667, 0.3537], ["H", 0.3333, 0.5, 0.3537], ["H", 0.5, 0.8333, 0.3537], ["H", 0.6667, 0.6667, 0.3537], ["H", 0.6667, 0.1667, 0.3537], ["H", 0.8333, 0.5, 0.3537], ["H", 0.0, 0.8333, 0.3537], ["H", 1.0, 0.3333, 0.3537], ["Ga", 0.9818, 0.4851, 0.0002], ["Ga", 0.1689, 0.8362, 0.9986], ["Ga", 0.0055, 0.0027, 0.0024], ["Ga", 0.1728, 0.3296, 0.002], ["Ga", 0.3308, 0.6618, 0.0074], ["Ga", 0.3406, 0.167, 0.002], ["Ga", 0.5036, 0.4954, 0.9958], ["Ga", 0.6703, 0.8364, 0.0014], ["Ga", 0.5019, 0.9971, 0.9992], ["Ga", 0.6893, 0.3377, 0.0001], ["Ga", 0.841, 0.6711, 0.9999], ["Ga", 0.8437, 0.1659, 0.9986], ["N", 0.1597, 0.6598, 0.0109], ["N", 0.3379, 0.9966, 0.0145], ["N", 0.1734, 0.165, 0.0163], ["N", 0.3397, 0.4991, 0.0141], ["N", 0.4986, 0.8299, 0.0145], ["N", 0.5143, 0.336, 0.0127], ["N", 0.6671, 0.6654, 0.0118], ["N", 0.8368, 0.0005, 0.0157], ["N", 0.6714, 0.161, 0.0126], ["N", 0.8356, 0.5079, 0.0171], ["N", 0.0066, 0.837, 0.0152], ["N", 0.0064, 0.3335, 0.0146], ["Ga", 0.1633, 0.6659, 0.0573], ["Ga", 0.3339, 0.9995, 0.0573], ["Ga", 0.1672, 0.1657, 0.0585], ["Ga", 0.3346, 0.4979, 0.058], ["Ga", 0.5016, 0.8351, 0.0582], ["Ga", 0.5029, 0.3347, 0.0565], ["Ga", 0.6666, 0.6655, 0.0562], ["Ga", 0.8343, 0.001, 0.058], ["Ga", 0.6675, 0.166, 0.0567], ["Ga", 0.833, 0.5011, 0.0587], ["Ga", 0.0006, 0.8337, 0.0576], ["Ga", 0.0004, 0.3329, 0.0574], ["N", 0.0, 0.5, 0.0715], ["N", 0.1667, 0.8333, 0.0715], ["N", 0.0, 0.0, 0.0715], ["N", 0.1667, 0.3333, 0.0715], ["N", 0.3333, 0.6667, 0.0715], ["N", 0.3333, 0.1667, 0.0715], ["N", 0.5, 0.5, 0.0715], ["N", 0.6667, 0.8333, 0.0715], ["N", 0.5, 0.0, 0.0715], ["N", 0.6667, 0.3333, 0.0715], ["N", 0.8333, 0.6667, 0.0715], ["N", 0.8333, 0.1667, 0.0715], ["Ga", 0.0, 0.5, 0.1148], ["Ga", 0.1667, 0.8333, 0.1148], ["Ga", 0.0, 0.0, 0.1148], ["Ga", 0.1667, 0.3333, 0.1148], ["Ga", 0.3333, 0.6667, 0.1148], ["Ga", 0.3333, 0.1667, 0.1148], ["Ga", 0.5, 0.5, 0.1148], ["Ga", 0.6667, 0.8333, 0.1148], ["Ga", 0.5, 0.0, 0.1148], ["Ga", 0.6667, 0.3333, 0.1148], ["Ga", 0.8333, 0.6667, 0.1148], ["Ga", 0.8333, 0.1667, 0.1148], ["N", 0.1667, 0.6667, 0.1289], ["N", 0.3333, 1.0, 0.1289], ["N", 0.1667, 0.1667, 0.1289], ["N", 0.3333, 0.5, 0.1289], ["N", 0.5, 0.8333, 0.1289], ["N", 0.5, 0.3333, 0.1289], ["N", 0.6667, 0.6667, 0.1289], ["N", 0.8333, 1.0, 0.1289], ["N", 0.6667, 0.1667, 0.1289], ["N", 0.8333, 0.5, 0.1289], ["N", 0.0, 0.8333, 0.1289], ["N", 1.0, 0.3333, 0.1289], ["Ga", 0.1667, 0.6667, 0.1721], ["Ga", 0.3333, 1.0, 0.1721], ["Ga", 0.1667, 0.1667, 0.1721], ["Ga", 0.3333, 0.5, 0.1721], ["Ga", 0.5, 0.8333, 0.1721], ["Ga", 0.5, 0.3333, 0.1721], ["Ga", 0.6667, 0.6667, 0.1721], ["Ga", 0.8333, 1.0, 0.1721], ["Ga", 0.6667, 0.1667, 0.1721], ["Ga", 0.8333, 0.5, 0.1721], ["Ga", 0.0, 0.8333, 0.1721], ["Ga", 1.0, 0.3333, 0.1721], ["N", 0.0, 0.5, 0.1863], ["N", 0.1667, 0.8333, 0.1863], ["N", 0.0, 0.0, 0.1863], ["N", 0.1667, 0.3333, 0.1863], ["N", 0.3333, 0.6667, 0.1863], ["N", 0.3333, 0.1667, 0.1863], ["N", 0.5, 0.5, 0.1863], ["N", 0.6667, 0.8333, 0.1863], ["N", 0.5, 0.0, 0.1863], ["N", 0.6667, 0.3333, 0.1863], ["N", 0.8333, 0.6667, 0.1863], ["N", 0.8333, 0.1667, 0.1863], ["Ga", 0.0, 0.5, 0.2295], ["Ga", 0.1667, 0.8333, 0.2295], ["Ga", 0.0, 0.0, 0.2295], ["Ga", 0.1667, 0.3333, 0.2295], ["Ga", 0.3333, 0.6667, 0.2295], ["Ga", 0.3333, 0.1667, 0.2295], ["Ga", 0.5, 0.5, 0.2295], ["Ga", 0.6667, 0.8333, 0.2295], ["Ga", 0.5, 0.0, 0.2295], ["Ga", 0.6667, 0.3333, 0.2295], ["Ga", 0.8333, 0.6667, 0.2295], ["Ga", 0.8333, 0.1667, 0.2295], ["N", 0.1667, 0.6667, 0.2437], ["N", 0.3333, 1.0, 0.2437], ["N", 0.1667, 0.1667, 0.2437], ["N", 0.3333, 0.5, 0.2437], ["N", 0.5, 0.8333, 0.2437], ["N", 0.5, 0.3333, 0.2437], ["N", 0.6667, 0.6667, 0.2437], ["N", 0.8333, 1.0, 0.2437], ["N", 0.6667, 0.1667, 0.2437], ["N", 0.8333, 0.5, 0.2437], ["N", 0.0, 0.8333, 0.2437], ["N", 1.0, 0.3333, 0.2437], ["H", 0.3333, 1.0, 0.2662], ["H", 0.1667, 0.1667, 0.2662], ["H", 0.3333, 0.5, 0.2662], ["H", 0.5, 0.8333, 0.2662], ["H", 0.6667, 0.6667, 0.2662], ["H", 0.6667, 0.1667, 0.2662], ["H", 0.8333, 0.5, 0.2662], ["H", 0.0, 0.8333, 0.2662], ["H", 1.0, 0.3333, 0.2662], ["Be", 0.0046, 0.2683, 0.7635], ["Be", 0.6429, 0.1526, 0.6696], ["O", 0.6806, 0.8877, 0.9621], ["O", 0.0838, 0.4438, 0.7051], ["O", 0.3276, 0.3307, 0.805], ["Hf", 0.0032, 0.8386, 0.934], ["Be", 0.4609, 0.2991, 0.7223], ["Be", 0.8002, 0.2816, 0.8898], ["O", 0.6848, 0.16, 0.704], ["Be", 0.8827, 0.014, 0.859], ["Be", 0.7376, 0.4058, 0.802], ["O", 0.586, 0.9471, 0.8061], ["Be", 0.8316, 0.7981, 0.7337], ["Be", 0.5098, 0.7043, 0.6747], ["O", 0.5948, 0.2683, 0.8027], ["O", 0.4405, 0.1443, 0.7149], ["O", 0.5474, 0.8475, 0.9109], ["O", 0.8986, 0.9187, 0.7578], ["O", 0.4438, 0.5772, 0.8415], ["Hf", 0.5458, 0.235, 0.8714], ["O", 0.1203, 0.2105, 0.7603], ["O", 0.1616, 0.0709, 0.716], ["Hf", 0.6635, 0.6171, 0.8383], ["Be", 0.7723, 0.7391, 0.6752], ["Be", 0.7536, 0.5019, 0.7265], ["O", 0.8802, 0.5019, 0.7082], ["O", 0.3824, 0.8606, 0.7091], ["O", 0.5126, 0.0029, 0.6594], ["Be", 0.6437, 0.9945, 0.8907], ["O", 0.4624, 0.3158, 0.7569], ["Hf", 0.2258, 0.7396, 0.8645], ["Be", 0.9694, 0.89, 0.8339], ["O", 0.4811, 0.0781, 0.8432], ["Hf", 0.4485, 0.6583, 0.8849], ["Hf", 0.1098, 0.0152, 0.7622], ["O", 0.8431, 0.8396, 0.701], ["O", 0.0287, 0.7732, 0.8941], ["O", 0.8763, 0.404, 0.8153], ["O", 0.3812, 0.7095, 0.6604], ["Be", 0.5676, 0.898, 0.9433], ["O", 0.9249, 0.3478, 0.9146], ["Be", 0.7726, 0.2166, 0.7599], ["O", 0.3092, 0.9133, 0.8945], ["O", 0.4292, 0.7893, 0.8561], ["O", 0.5059, 0.4674, 0.6622], ["O", 0.3435, 0.353, 0.7126], ["Be", 0.9234, 0.9883, 0.6893], ["Be", 0.159, 0.8962, 0.8075], ["O", 0.1799, 0.8725, 0.8417], ["O", 0.4545, 0.2187, 0.9121], ["Hf", 0.4802, 0.0584, 0.8005], ["O", 0.3517, 0.1671, 0.9621], ["Be", 0.8789, 0.3018, 0.9461], ["O", 0.0848, 0.7498, 0.7901], ["Hf", 0.4433, 0.7339, 0.8101], ["O", 0.4894, 0.9713, 0.9575], ["Be", 0.7568, 0.5678, 0.7712], ["O", 0.7399, 0.4234, 0.7608], ["O", 0.8372, 0.8591, 0.9212], ["Hf", 0.0953, 0.3726, 0.8908], ["O", 0.103, 0.2288, 0.9147], ["O", 0.8388, 0.3756, 0.9706], ["O", 0.9091, 0.3134, 0.742], ["O", 0.6073, 0.1513, 0.7582], ["O", 0.8472, 0.1571, 0.781], ["Hf", 0.7549, 0.9396, 0.7861], ["O", 0.0461, 0.9505, 0.805], ["O", 0.7528, 0.382, 0.8728], ["O", 0.9669, 0.1353, 0.7031], ["O", 0.8944, 0.1781, 0.9584], ["Be", 0.1198, 0.7455, 0.757], ["O", 0.55, 0.4165, 0.8532], ["O", 0.1778, 0.0334, 0.919], ["O", 0.8338, 0.6435, 0.6623], ["Be", 0.9107, 0.5612, 0.6767], ["O", 0.1801, 0.2952, 0.9631], ["Hf", 0.3282, 0.3047, 0.9324], ["O", 0.6538, 0.1377, 0.8937], ["Hf", 0.4406, 0.7523, 0.7388], ["O", 0.0134, 0.0297, 0.661], ["Be", 0.7418, 0.8392, 0.8954], ["O", 0.7664, 0.9768, 0.8803], ["Be", 0.8271, 0.9353, 0.9482], ["Be", 0.9547, 0.6912, 0.8657], ["Be", 0.5881, 0.2966, 0.7683], ["Be", 0.1207, 0.4782, 0.6731], ["O", 0.0075, 0.9895, 0.8621], ["Be", 0.3863, 0.8518, 0.6725], ["Hf", 0.1802, 0.2118, 0.6854], ["O", 0.0837, 0.3847, 0.7896], ["O", 0.2322, 0.6403, 0.8237], ["Hf", 0.8934, 0.2604, 0.6969], ["O", 0.871, 0.7374, 0.846], ["O", 0.1852, 0.866, 0.9581], ["O", 0.735, 0.548, 0.8045], ["O", 0.2304, 0.8533, 0.6637], ["O", 0.9165, 0.3044, 0.8624], ["O", 0.8041, 0.1879, 0.657], ["O", 0.8895, 0.6878, 0.9615], ["Be", 0.5675, 0.1315, 0.7249], ["O", 0.9829, 0.0042, 0.9614], ["O", 0.6328, 0.8723, 0.7502], ["Hf", 0.3417, 0.3599, 0.847], ["O", 0.4844, 0.6371, 0.7058], ["Hf", 0.0664, 0.564, 0.798], ["O", 0.6379, 0.3003, 0.6592], ["O", 0.6008, 0.4311, 0.7078], ["O", 0.3218, 0.1823, 0.8625], ["O", 0.8719, 0.0482, 0.8264], ["Hf", 0.9598, 0.2545, 0.8223], ["Be", 0.0383, 0.1793, 0.9477], ["O", 0.1558, 0.3624, 0.6599], ["O", 0.1462, 0.8665, 0.7371], ["Hf", 0.3557, 0.0219, 0.9334], ["Hf", 0.1813, 0.9963, 0.8757], ["O", 0.3464, 0.4375, 0.8947], ["O", 0.6579, 0.7692, 0.6596], ["O", 0.464, 0.4635, 0.9562], ["O", 0.3984, 0.5862, 0.7696], ["O", 0.2268, 0.5894, 0.8918], ["O", 0.2968, 0.1497, 0.6633], ["O", 0.0118, 0.5187, 0.6588], ["O", 0.7833, 0.6484, 0.7428], ["O", 0.3714, 0.8047, 0.7756], ["Hf", 0.2679, 0.9731, 0.7013], ["Be", 0.4774, 0.4919, 0.6979], ["Hf", 0.323, 0.3777, 0.7647], ["Be", 0.5916, 0.3959, 0.6741], ["O", 0.6516, 0.7544, 0.8091], ["Be", 0.8836, 0.4352, 0.8523], ["O", 0.6461, 0.6964, 0.8802], ["O", 0.1349, 0.3152, 0.8494], ["Be", 0.9984, 0.4857, 0.728], ["O", 0.01, 0.5928, 0.8547], ["O", 0.0834, 0.5917, 0.753], ["O", 0.2867, 0.0184, 0.7878]]}, "structure_after_r2scan": {"lattice_angstrom": [[9.567, 5.524, 0.0], [-9.567, 5.524, 0.0], [0.0, 0.0, 45.264]], "sites_fractional": [["Ga", 0.9986, 0.5023, 0.618], ["Ga", 0.1735, 0.8375, 0.623], ["Ga", 0.0005, 0.0033, 0.6207], ["Ga", 0.1643, 0.3399, 0.6187], ["Ga", 0.3392, 0.6741, 0.6198], ["Ga", 0.3289, 0.1653, 0.622], ["Ga", 0.4993, 0.4969, 0.6212], ["Ga", 0.6652, 0.8276, 0.6197], ["Ga", 0.501, 0.0017, 0.6184], ["Ga", 0.661, 0.3281, 0.6186], ["Ga", 0.8328, 0.663, 0.6201], ["Ga", 0.829, 0.1679, 0.6182], ["N", 0.1699, 0.6707, 0.6063], ["N", 0.3324, 0.0026, 0.606], ["N", 0.1656, 0.1714, 0.6062], ["N", 0.3362, 0.5046, 0.6066], ["N", 0.5048, 0.8362, 0.6048], ["N", 0.4939, 0.3301, 0.6058], ["N", 0.6669, 0.6617, 0.6054], ["N", 0.8311, 0.9986, 0.6065], ["N", 0.6638, 0.1664, 0.6035], ["N", 0.8298, 0.4974, 0.6054], ["N", 0.0029, 0.8341, 0.6081], ["N", 0.9974, 0.3349, 0.6047], ["Ga", 0.1679, 0.6684, 0.563], ["Ga", 0.3329, 0.0007, 0.5631], ["Ga", 0.1671, 0.1674, 0.563], ["Ga", 0.3345, 0.5011, 0.563], ["Ga", 0.5011, 0.834, 0.5622], ["Ga", 0.4984, 0.3325, 0.5629], ["Ga", 0.6665, 0.6655, 0.5627], ["Ga", 0.8329, 0.9994, 0.563], ["Ga", 0.6659, 0.1666, 0.5616], ["Ga", 0.8323, 0.4996, 0.5624], ["Ga", 0.0011, 0.8335, 0.5637], ["Ga", 0.9997, 0.3334, 0.562], ["N", 0.0, 0.5, 0.5483], ["N", 0.1667, 0.8333, 0.5483], ["N", 0.0, 0.0, 0.5483], ["N", 0.1667, 0.3333, 0.5483], ["N", 0.3333, 0.6667, 0.5483], ["N", 0.3333, 0.1667, 0.5483], ["N", 0.5, 0.5, 0.5483], ["N", 0.6667, 0.8333, 0.5483], ["N", 0.5, 0.0, 0.5483], ["N", 0.6667, 0.3333, 0.5483], ["N", 0.8333, 0.6667, 0.5483], ["N", 0.8333, 0.1667, 0.5483], ["Ga", 0.0, 0.5, 0.5051], ["Ga", 0.1667, 0.8333, 0.5051], ["Ga", 0.0, 0.0, 0.5051], ["Ga", 0.1667, 0.3333, 0.5051], ["Ga", 0.3333, 0.6667, 0.5051], ["Ga", 0.3333, 0.1667, 0.5051], ["Ga", 0.5, 0.5, 0.5051], ["Ga", 0.6667, 0.8333, 0.5051], ["Ga", 0.5, 0.0, 0.5051], ["Ga", 0.6667, 0.3333, 0.5051], ["Ga", 0.8333, 0.6667, 0.5051], ["Ga", 0.8333, 0.1667, 0.5051], ["N", 0.1667, 0.6667, 0.491], ["N", 0.3333, 1.0, 0.491], ["N", 0.1667, 0.1667, 0.491], ["N", 0.3333, 0.5, 0.491], ["N", 0.5, 0.8333, 0.491], ["N", 0.5, 0.3333, 0.491], ["N", 0.6667, 0.6667, 0.491], ["N", 0.8333, 1.0, 0.491], ["N", 0.6667, 0.1667, 0.491], ["N", 0.8333, 0.5, 0.491], ["N", 0.0, 0.8333, 0.491], ["N", 1.0, 0.3333, 0.491], ["Ga", 0.1667, 0.6667, 0.4477], ["Ga", 0.3333, 1.0, 0.4477], ["Ga", 0.1667, 0.1667, 0.4477], ["Ga", 0.3333, 0.5, 0.4477], ["Ga", 0.5, 0.8333, 0.4477], ["Ga", 0.5, 0.3333, 0.4477], ["Ga", 0.6667, 0.6667, 0.4477], ["Ga", 0.8333, 1.0, 0.4477], ["Ga", 0.6667, 0.1667, 0.4477], ["Ga", 0.8333, 0.5, 0.4477], ["Ga", 0.0, 0.8333, 0.4477], ["Ga", 1.0, 0.3333, 0.4477], ["N", 0.0, 0.5, 0.4336], ["N", 0.1667, 0.8333, 0.4336], ["N", 0.0, 0.0, 0.4336], ["N", 0.1667, 0.3333, 0.4336], ["N", 0.3333, 0.6667, 0.4336], ["N", 0.3333, 0.1667, 0.4336], ["N", 0.5, 0.5, 0.4336], ["N", 0.6667, 0.8333, 0.4336], ["N", 0.5, 0.0, 0.4336], ["N", 0.6667, 0.3333, 0.4336], ["N", 0.8333, 0.6667, 0.4336], ["N", 0.8333, 0.1667, 0.4336], ["Ga", 0.0, 0.5, 0.3904], ["Ga", 0.1667, 0.8333, 0.3904], ["Ga", 0.0, 0.0, 0.3904], ["Ga", 0.1667, 0.3333, 0.3904], ["Ga", 0.3333, 0.6667, 0.3904], ["Ga", 0.3333, 0.1667, 0.3904], ["Ga", 0.5, 0.5, 0.3904], ["Ga", 0.6667, 0.8333, 0.3904], ["Ga", 0.5, 0.0, 0.3904], ["Ga", 0.6667, 0.3333, 0.3904], ["Ga", 0.8333, 0.6667, 0.3904], ["Ga", 0.8333, 0.1667, 0.3904], ["N", 0.1667, 0.6667, 0.3762], ["N", 0.3333, 1.0, 0.3762], ["N", 0.1667, 0.1667, 0.3762], ["N", 0.3333, 0.5, 0.3762], ["N", 0.5, 0.8333, 0.3762], ["N", 0.5, 0.3333, 0.3762], ["N", 0.6667, 0.6667, 0.3762], ["N", 0.8333, 1.0, 0.3762], ["N", 0.6667, 0.1667, 0.3762], ["N", 0.8333, 0.5, 0.3762], ["N", 0.0, 0.8333, 0.3762], ["N", 1.0, 0.3333, 0.3762], ["H", 0.3333, 1.0, 0.3537], ["H", 0.1667, 0.1667, 0.3537], ["H", 0.3333, 0.5, 0.3537], ["H", 0.5, 0.8333, 0.3537], ["H", 0.6667, 0.6667, 0.3537], ["H", 0.6667, 0.1667, 0.3537], ["H", 0.8333, 0.5, 0.3537], ["H", 0.0, 0.8333, 0.3537], ["H", 1.0, 0.3333, 0.3537], ["Ga", 0.9779, 0.4853, 0.9999], ["Ga", 0.1655, 0.8364, 0.9978], ["Ga", 0.0009, 0.0018, 0.0014], ["Ga", 0.1683, 0.3288, 0.0014], ["Ga", 0.3281, 0.6617, 0.007], ["Ga", 0.3364, 0.1665, 0.0011], ["Ga", 0.4991, 0.4945, 0.9952], ["Ga", 0.6663, 0.8364, 0.0008], ["Ga", 0.4977, 0.9978, 0.9989], ["Ga", 0.6855, 0.3385, 0.9998], ["Ga", 0.8375, 0.6702, 0.9997], ["Ga", 0.8392, 0.1657, 0.9984], ["N", 0.1572, 0.6602, 0.0109], ["N", 0.3342, 0.9968, 0.0142], ["N", 0.1695, 0.1641, 0.0158], ["N", 0.3358, 0.4983, 0.0139], ["N", 0.4956, 0.8306, 0.0143], ["N", 0.5104, 0.3354, 0.0124], ["N", 0.6635, 0.6654, 0.0116], ["N", 0.8331, 0.0001, 0.0153], ["N", 0.668, 0.1616, 0.0127], ["N", 0.8324, 0.5077, 0.0173], ["N", 0.0036, 0.8372, 0.0148], ["N", 0.0027, 0.3335, 0.0145], ["Ga", 0.1626, 0.666, 0.057], ["Ga", 0.3333, 0.9996, 0.057], ["Ga", 0.1667, 0.1654, 0.058], ["Ga", 0.3342, 0.4978, 0.0577], ["Ga", 0.5013, 0.8351, 0.058], ["Ga", 0.5025, 0.3345, 0.0561], ["Ga", 0.6661, 0.6655, 0.0559], ["Ga", 0.834, 0.0009, 0.0576], ["Ga", 0.6671, 0.1661, 0.0565], ["Ga", 0.8327, 0.5011, 0.0587], ["Ga", 0.0004, 0.834, 0.0572], ["Ga", 0.0, 0.333, 0.0572], ["N", 0.0, 0.5, 0.0715], ["N", 0.1667, 0.8333, 0.0715], ["N", 0.0, 0.0, 0.0715], ["N", 0.1667, 0.3333, 0.0715], ["N", 0.3333, 0.6667, 0.0715], ["N", 0.3333, 0.1667, 0.0715], ["N", 0.5, 0.5, 0.0715], ["N", 0.6667, 0.8333, 0.0715], ["N", 0.5, 0.0, 0.0715], ["N", 0.6667, 0.3333, 0.0715], ["N", 0.8333, 0.6667, 0.0715], ["N", 0.8333, 0.1667, 0.0715], ["Ga", 0.0, 0.5, 0.1148], ["Ga", 0.1667, 0.8333, 0.1148], ["Ga", 0.0, 0.0, 0.1148], ["Ga", 0.1667, 0.3333, 0.1148], ["Ga", 0.3333, 0.6667, 0.1148], ["Ga", 0.3333, 0.1667, 0.1148], ["Ga", 0.5, 0.5, 0.1148], ["Ga", 0.6667, 0.8333, 0.1148], ["Ga", 0.5, 0.0, 0.1148], ["Ga", 0.6667, 0.3333, 0.1148], ["Ga", 0.8333, 0.6667, 0.1148], ["Ga", 0.8333, 0.1667, 0.1148], ["N", 0.1667, 0.6667, 0.1289], ["N", 0.3333, 1.0, 0.1289], ["N", 0.1667, 0.1667, 0.1289], ["N", 0.3333, 0.5, 0.1289], ["N", 0.5, 0.8333, 0.1289], ["N", 0.5, 0.3333, 0.1289], ["N", 0.6667, 0.6667, 0.1289], ["N", 0.8333, 1.0, 0.1289], ["N", 0.6667, 0.1667, 0.1289], ["N", 0.8333, 0.5, 0.1289], ["N", 0.0, 0.8333, 0.1289], ["N", 1.0, 0.3333, 0.1289], ["Ga", 0.1667, 0.6667, 0.1721], ["Ga", 0.3333, 1.0, 0.1721], ["Ga", 0.1667, 0.1667, 0.1721], ["Ga", 0.3333, 0.5, 0.1721], ["Ga", 0.5, 0.8333, 0.1721], ["Ga", 0.5, 0.3333, 0.1721], ["Ga", 0.6667, 0.6667, 0.1721], ["Ga", 0.8333, 1.0, 0.1721], ["Ga", 0.6667, 0.1667, 0.1721], ["Ga", 0.8333, 0.5, 0.1721], ["Ga", 0.0, 0.8333, 0.1721], ["Ga", 1.0, 0.3333, 0.1721], ["N", 0.0, 0.5, 0.1863], ["N", 0.1667, 0.8333, 0.1863], ["N", 0.0, 0.0, 0.1863], ["N", 0.1667, 0.3333, 0.1863], ["N", 0.3333, 0.6667, 0.1863], ["N", 0.3333, 0.1667, 0.1863], ["N", 0.5, 0.5, 0.1863], ["N", 0.6667, 0.8333, 0.1863], ["N", 0.5, 0.0, 0.1863], ["N", 0.6667, 0.3333, 0.1863], ["N", 0.8333, 0.6667, 0.1863], ["N", 0.8333, 0.1667, 0.1863], ["Ga", 0.0, 0.5, 0.2295], ["Ga", 0.1667, 0.8333, 0.2295], ["Ga", 0.0, 0.0, 0.2295], ["Ga", 0.1667, 0.3333, 0.2295], ["Ga", 0.3333, 0.6667, 0.2295], ["Ga", 0.3333, 0.1667, 0.2295], ["Ga", 0.5, 0.5, 0.2295], ["Ga", 0.6667, 0.8333, 0.2295], ["Ga", 0.5, 0.0, 0.2295], ["Ga", 0.6667, 0.3333, 0.2295], ["Ga", 0.8333, 0.6667, 0.2295], ["Ga", 0.8333, 0.1667, 0.2295], ["N", 0.1667, 0.6667, 0.2437], ["N", 0.3333, 1.0, 0.2437], ["N", 0.1667, 0.1667, 0.2437], ["N", 0.3333, 0.5, 0.2437], ["N", 0.5, 0.8333, 0.2437], ["N", 0.5, 0.3333, 0.2437], ["N", 0.6667, 0.6667, 0.2437], ["N", 0.8333, 1.0, 0.2437], ["N", 0.6667, 0.1667, 0.2437], ["N", 0.8333, 0.5, 0.2437], ["N", 0.0, 0.8333, 0.2437], ["N", 1.0, 0.3333, 0.2437], ["H", 0.3333, 1.0, 0.2662], ["H", 0.1667, 0.1667, 0.2662], ["H", 0.3333, 0.5, 0.2662], ["H", 0.5, 0.8333, 0.2662], ["H", 0.6667, 0.6667, 0.2662], ["H", 0.6667, 0.1667, 0.2662], ["H", 0.8333, 0.5, 0.2662], ["H", 0.0, 0.8333, 0.2662], ["H", 1.0, 0.3333, 0.2662], ["Be", 0.9914, 0.2693, 0.7634], ["Be", 0.6356, 0.1544, 0.6693], ["O", 0.6711, 0.8837, 0.9612], ["O", 0.0738, 0.4446, 0.7052], ["O", 0.3135, 0.3361, 0.8039], ["Hf", 0.9945, 0.8323, 0.9331], ["Be", 0.4482, 0.2993, 0.7219], ["Be", 0.7809, 0.2776, 0.8888], ["O", 0.6744, 0.162, 0.7036], ["Be", 0.8664, 0.0135, 0.8592], ["Be", 0.7186, 0.4003, 0.8018], ["O", 0.5737, 0.9462, 0.806], ["Be", 0.8183, 0.7968, 0.7335], ["Be", 0.5042, 0.7088, 0.6746], ["O", 0.5766, 0.2629, 0.802], ["O", 0.4283, 0.1451, 0.7142], ["O", 0.5253, 0.8436, 0.9111], ["O", 0.8851, 0.9177, 0.7573], ["O", 0.4268, 0.5758, 0.8412], ["Hf", 0.5265, 0.2298, 0.8691], ["O", 0.1073, 0.214, 0.7593], ["O", 0.1524, 0.0742, 0.7157], ["Hf", 0.6465, 0.6143, 0.8374], ["Be", 0.7657, 0.7399, 0.6749], ["Be", 0.7408, 0.5005, 0.7262], ["O", 0.8697, 0.5034, 0.7081], ["O", 0.3738, 0.8646, 0.7087], ["O", 0.507, 0.0048, 0.659], ["Be", 0.6243, 0.9873, 0.8903], ["O", 0.4469, 0.3145, 0.7565], ["Hf", 0.2108, 0.7384, 0.8634], ["Be", 0.9527, 0.8895, 0.8337], ["O", 0.4584, 0.0707, 0.8414], ["Hf", 0.4319, 0.656, 0.8844], ["Hf", 0.096, 0.0157, 0.7615], ["O", 0.8349, 0.8398, 0.7008], ["O", 0.0162, 0.7661, 0.8932], ["O", 0.8559, 0.3978, 0.8145], ["O", 0.3767, 0.7147, 0.6601], ["Be", 0.5568, 0.8968, 0.9431], ["O", 0.9062, 0.3446, 0.9139], ["Be", 0.7586, 0.2153, 0.7595], ["O", 0.2956, 0.9138, 0.8934], ["O", 0.4144, 0.7888, 0.8559], ["O", 0.4993, 0.4686, 0.6618], ["O", 0.334, 0.3563, 0.7119], ["Be", 0.9163, 0.9888, 0.6891], ["Be", 0.138, 0.8948, 0.8068], ["O", 0.1574, 0.8683, 0.8412], ["O", 0.438, 0.2161, 0.9105], ["Hf", 0.4613, 0.0507, 0.7985], ["O", 0.3436, 0.1653, 0.9613], ["Be", 0.8669, 0.3009, 0.9456], ["O", 0.0643, 0.7485, 0.7896], ["Hf", 0.4295, 0.7342, 0.8094], ["O", 0.4822, 0.9732, 0.9576], ["Be", 0.7393, 0.5639, 0.7707], ["O", 0.7237, 0.4205, 0.7602], ["O", 0.8263, 0.8497, 0.9202], ["Hf", 0.0781, 0.3699, 0.8901], ["O", 0.086, 0.2258, 0.914], ["O", 0.8334, 0.3782, 0.9704], ["O", 0.8958, 0.3132, 0.7419], ["O", 0.5925, 0.1488, 0.7574], ["O", 0.833, 0.155, 0.7804], ["Hf", 0.7419, 0.9382, 0.786], ["O", 0.0278, 0.9516, 0.8048], ["O", 0.7339, 0.3769, 0.8713], ["O", 0.957, 0.136, 0.7021], ["O", 0.8854, 0.1796, 0.9582], ["Be", 0.1022, 0.7445, 0.7567], ["O", 0.5316, 0.4125, 0.8519], ["O", 0.1646, 0.0287, 0.9188], ["O", 0.8278, 0.6452, 0.662], ["Be", 0.9024, 0.5625, 0.6766], ["O", 0.1684, 0.2921, 0.9625], ["Hf", 0.3171, 0.3038, 0.9314], ["O", 0.635, 0.132, 0.8926], ["Hf", 0.4295, 0.7553, 0.7384], ["O", 0.0057, 0.0289, 0.6606], ["Be", 0.7329, 0.8315, 0.8941], ["O", 0.7482, 0.9687, 0.8806], ["Be", 0.8157, 0.9248, 0.9472], ["Be", 0.9412, 0.6896, 0.8641], ["Be", 0.5718, 0.2936, 0.7677], ["Be", 0.111, 0.4785, 0.6733], ["O", 0.9901, 0.987, 0.8623], ["Be", 0.3792, 0.8557, 0.6722], ["Hf", 0.1714, 0.2131, 0.6849], ["O", 0.0671, 0.3853, 0.7896], ["O", 0.2182, 0.6447, 0.8223], ["Hf", 0.8832, 0.2611, 0.6968], ["O", 0.8538, 0.736, 0.8456], ["O", 0.1779, 0.8633, 0.9575], ["O", 0.7171, 0.5435, 0.8041], ["O", 0.2239, 0.8552, 0.6632], ["O", 0.8995, 0.3015, 0.8619], ["O", 0.7972, 0.1896, 0.6568], ["O", 0.8816, 0.6836, 0.9613], ["Be", 0.5543, 0.1305, 0.724], ["O", 0.9703, 0.999, 0.9607], ["O", 0.6204, 0.873, 0.75], ["Hf", 0.3245, 0.3588, 0.8459], ["O", 0.4755, 0.6389, 0.7054], ["Hf", 0.0477, 0.5636, 0.7979], ["O", 0.6305, 0.3012, 0.6588], ["O", 0.5896, 0.4296, 0.7075], ["O", 0.3039, 0.1805, 0.8613], ["O", 0.855, 0.0469, 0.8267], ["Hf", 0.943, 0.2527, 0.8218], ["Be", 0.0257, 0.1786, 0.9468], ["O", 0.1493, 0.3658, 0.6597], ["O", 0.1297, 0.8646, 0.7362], ["Hf", 0.3473, 0.0211, 0.932], ["Hf", 0.1657, 0.9955, 0.8749], ["O", 0.3297, 0.4358, 0.8947], ["O", 0.6518, 0.771, 0.6594], ["O", 0.4527, 0.4603, 0.9561], ["O", 0.3822, 0.5896, 0.7691], ["O", 0.2086, 0.5865, 0.8905], ["O", 0.2877, 0.1517, 0.6626], ["O", 0.0038, 0.5194, 0.6588], ["O", 0.7661, 0.6463, 0.7427], ["O", 0.3633, 0.8154, 0.7749], ["Hf", 0.2556, 0.9722, 0.7009], ["Be", 0.4686, 0.4939, 0.6972], ["Hf", 0.3098, 0.381, 0.7634], ["Be", 0.5816, 0.3942, 0.674], ["O", 0.6342, 0.7503, 0.8082], ["Be", 0.8652, 0.4306, 0.8511], ["O", 0.6281, 0.6906, 0.88], ["O", 0.1186, 0.3139, 0.8489], ["Be", 0.9862, 0.4858, 0.728], ["O", 0.9925, 0.5888, 0.8526], ["O", 0.0707, 0.5923, 0.7529], ["O", 0.2664, 0.0152, 0.787]]}, "definitions": "The barrier for holes is the channel's valence edge less the insulator's, and that for electrons is the insulator's conduction edge less the channel's. By our own rule, the glass's valence edge passes over one filled level for every 20 anions, which in oxides usually puts it 0.2 to 0.7 eV under the highest, and with nitrogen can put it further. Its conduction edge passes over up to as many empty levels that are spread over fewer than ten atoms.", "run_times": ["r²SCAN and HSE06 on the channel's crystal (4 atoms): 11 s on 16 vCPUs (Intel Xeon).", "melt, quench and vibrations of the glass with PET-MAD, 6 runs (120 atoms): 1,316 to 4,186 s each on 4 vCPUs (AMD EPYC, Intel Xeon).", "r²SCAN relaxation of the glass in the DFT code, 6 runs (120 atoms): 196 to 1,055 s each on 16 vCPUs (AMD EPYC, Intel Xeon).", "levels of the glass in the DFT code, once with HSE06 and twice with dielectric-dependent PBE0, 6 runs (120 atoms): 458 to 954 s each on 16 vCPUs (AMD EPYC, Intel Xeon).", "melt and quench of the insulator on the channel with PET-MAD, 10 runs (304 atoms): 1,325 to 2,072 s each on 16 vCPUs (AMD EPYC, Intel Xeon).", "r²SCAN relaxation of the stack in the DFT code, 10 runs (394 atoms): 424 to 914 s each on 16 vCPUs (AMD EPYC, Intel Xeon)."]}